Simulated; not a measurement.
{"formula": "CsBr", "space_group": "Pm-3m", "property": "a first look at the phonon spectrum and its stability", "method": {"name": "harmonic phonons in a learned potential, starting from the crystal as relaxed in r²SCAN+rVV10", "program": "the learned potential PET-OMAD", "settings": {"potential": "PET-OMAD"}, "run_in": "PET-OMAD", "by_quantity": ["standard entropy: PET-OMAD, harmonic, on a structure that the potential relaxed and DFT didn't, at 298 K", "heat capacity: PET-OMAD, harmonic, at constant volume, on a structure that the potential relaxed and DFT didn't, at 298 K", "highest phonon at Γ without LO–TO splitting: PET-OMAD, harmonic, on a structure that the potential relaxed and DFT didn't"], "in_general": "The potential, and not DFT, relaxes the crystal. Force constants come from moving each atom in a supercell. A potential has no electric fields or spins, so the LO–TO splitting is missing. In PET-MAD, 14 of 217 non-magnetic crystals known at room temperature have imaginary modes, and nine in ten of the stable ones' entropies lie within 8% of measured ones (CRC Handbook; Robie and Hemingway, 1995). The potential gives the forces, and no DFT is run. Our own scripts relax the crystal, and find the force constants and frequencies at the calculated wavevectors. phonopy interpolates, and the scripts sum over its modes."}, "notes": ["Dispersion: every mode's frequency in cm⁻¹ along three lines from Γ, in the reciprocal axes of the conventional cell, up to the wave that doubles the primitive cell. A point with * is interpolated."], "structure": {"cell": {"a": 4.261}, "sites": [["Cs", "1a", 0, 0, 0], ["Br", "1b", 0.5, 0.5, 0.5]], "relaxed_in": "r²SCAN+rVV10", "starting_structure": "a measured one from the Crystallography Open Database"}, "values": {"has_no_imaginary_phonon_by_a_learned_potential": true, "lowest_optical_phonon_at_Γ_(negative_if_imaginary)_by_a_learned_potential_in_cm⁻¹": 67, "highest_phonon_at_Γ_without_the_LO_shift_by_a_learned_potential_in_cm⁻¹": 67, "lowest_phonon_among_the_waves_that_double_the_cell_(negative_if_imaginary)_by_a_learned_potential_in_cm⁻¹": 34, "most_imaginary_phonon_(negative_or_0_if_there_is_none)_by_a_learned_potential_in_cm⁻¹": 0, "top_of_the_phonon_spectrum_by_a_learned_potential_in_cm⁻¹": 105, "mean_phonon_frequency_by_a_learned_potential_in_cm⁻¹": 59, "ratio_of_the_lowest_phonon_gap's_upper_edge_to_its_lower_(1_if_there_is_no_gap)_by_a_learned_potential": 1, "zero-point_energy_by_a_learned_potential_in_meV_per_atom": 11.0, "vibrational_entropy_at_298_K_by_a_learned_potential_in_J/(K·mol_of_atoms)": 57.7, "harmonic_heat_capacity_at_298_K_by_a_learned_potential_in_J/(K·mol_of_atoms)": 24.8}, "notes_on_the_results": {"notes": ["Harmonic phonons in the learned potential PET-OMAD, which learned PBEsol, from moving each atom in a supercell at least 23 Å across. The potential itself relaxed the crystal, to 38.04 Å³ per atom, and every value here is for that structure, which DFT didn't relax. The potential has no electric fields, so a polar insulator's LO–TO splitting is missing, and the top of its spectrum may be too low.", "Stability: no mode is imaginary at the wavevectors that were calculated, and the interpolation finds none between them, though it can miss a weak instability to a uniform strain.", "At Γ the optical modes are at 67 (×3) cm⁻¹. The whole spectrum's top is 105 cm⁻¹.", "On the zone's boundary, where a wave doubles the cell, the lowest mode at each point is 34 cm⁻¹ at M, 38 cm⁻¹ at X and 57 cm⁻¹ at R. The softest has 100% of its kinetic energy on Cs. Cs moves furthest.", "The spectrum has no gap wider than 6 cm⁻¹.", "The mean frequency is 59 cm⁻¹. By element it is 51 for Cs and 67 for Br. At 298 K the root-mean-square displacement along one axis is 0.174 Å for Cs and 0.167 Å for Br.", "The zero-point energy is 11.0 meV per atom, and the vibrational free energy, with it, is −101 meV per atom at 298 K, −311 at 600 K and −651 at 1000 K. At 298 K the entropy is 57.7 and the heat capacity at constant volume 24.8 J/(K·mol of atoms), which is 99% of 3R. These leave out anharmonicity, thermal expansion and any part of the electrons or spins.", "Along (ζ, 0, 0), ζ = 0: 0 (×3), 67 (×3); ζ = 1/8*: 13 (×2), 25, 67 (×2), 88; ζ = 1/4: 24 (×2), 47, 63 (×2), 105; ζ = 3/8*: 34 (×2), 58 (×2), 65, 99; ζ = 1/2: 38 (×2), 57 (×2), 76, 90.", "Along (ζ, ζ, 0), ζ = 0: as above; ζ = 1/8*: 17, 21, 32, 67, 70, 95; ζ = 1/4: 30, 37, 56, 60, 73, 88; ζ = 3/8*: 34, 47, 53, 59, 77, 78; ζ = 1/2: 34, 50 (×2), 52, 79 (×2).", "Along (ζ, ζ, ζ), ζ = 0: as above; ζ = 1/8: 24 (×2), 37, 68 (×2), 99; ζ = 1/4: 42 (×2), 57, 71 (×2), 78; ζ = 3/8: 53 (×2), 54, 74 (×2), 74; ζ = 1/2: 57 (×3), 76 (×3)."]}, "run_times": {"this_calculation": ["The learned potential PET-OMAD, relaxation, and finite-displacement phonons in a supercell (256 atoms, 12 displacements): 16 s on 4 vCPUs (AMD EPYC).", "phonopy, phonon spectrum and thermal properties from given force constants (2 atoms): 2 s on 4 vCPUs (AMD EPYC).", "phonopy, phonon dispersion from given force constants (2 atoms): 2 s on 4 vCPUs (AMD EPYC).", "Together these used 80 vCPU-seconds."]}}